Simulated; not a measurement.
{"formula": "Sr2AlSbO6", "space_group": "Fm-3m", "property": "a calculation that gave no result", "of": {"calculation": "band gap's change with temperature"}, "method": {"name": "the non-adiabatic theory of Allen, Heine and Cardona, with r²SCAN's electrons and harmonic phonons from displaced atoms in a supercell", "program": "VASP 6.6.1, and our DFT code for the ground state and the response to a field"}, "notes": ["The remaining notes are on the crystal's structure and ground state.", "The gap in r²SCAN is typically 20 to 30% too narrow, by our tests."], "structure": {"cell": {"a": 7.771}, "sites": [["Sr", "8c", 0.25, 0.25, 0.25], ["Al", "4a", 0, 0, 0], ["Sb", "4b", 0.5, 0.5, 0.5], ["O", "24e", 0.2464, 0, 0]], "relaxed_in": "r²SCAN", "starting_structure": "a calculated one from the Open Quantum Materials Database"}, "ground_state": {"method": "r²SCAN", "program": "our DFT code", "energy_above_hull_meV_per_atom": 0, "magnetic_order": "none"}, "notes_on_the_results": {"notes": ["In r²SCAN it has an imaginary phonon, of 7i meV, at Γ, so there are no harmonic vibrations to average over. So soft a mode depends on the functional and the meshes, and needn't mean that the crystal distorts."]}, "run_times": {"this_calculation": ["Our DFT code, r²SCAN single point, 5 runs (10 atoms): from 5 s (5×5×5 k-mesh) to 7 s (7×7×7 k-mesh) on 4 vCPUs, summing to 30 s.", "Our DFT code, r²SCAN DFPT permittivity and Born charges with their ground state (10 atoms, 5×5×5 k-mesh, further k-points of its own for the field's response): 19 s on 4 vCPUs (Intel Xeon).", "The learned potential PET-OMAD, relaxation, and quasi-harmonic phonons in supercells (10-atom unit cell): 33 s on 4 vCPUs (AMD EPYC).", "The learned potential PET-MAD, relaxation, and quasi-harmonic phonons in supercells (10-atom unit cell): 56 s on 4 vCPUs (Intel Xeon).", "Our DFT code, r²SCAN single point with band energies, 4 runs (10 atoms, bands at 20 k-points): from 3 s (5×5×5 k-mesh) to 4 s (4×4×4 k-mesh) on 4 vCPUs (AMD EPYC), summing to 13 s.", "The learned potential PET-OMat, relaxation, and quasi-harmonic phonons in supercells (10-atom unit cell): 30 s on 4 vCPUs (Intel Xeon)."]}}